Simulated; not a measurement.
{"formula": "C8H11NO3S2", "space_group": "P-1", "property": "band gap under pressure", "method": {"name": "r²SCAN+rVV10, from cells of slightly less and more volume with the shape and atoms relaxed, at 0 K", "program": "dft", "known_error": "In our tests of r²SCAN on nine mostly stiff crystals without moments, the gap's dE/d ln V was on average 1.0 eV from the measured one and its dE/dP 7 meV per GPa, though a soft crystal's error per GPa can be many times that."}, "notes": ["Its molecules, chains or layers are only weakly bound to one another, so the modulus, and any slope per GPa, is rough.", "The remaining notes are on the crystal's structure and ground state.", "In a crystal of molecules, the gap in r²SCAN+rVV10 was typically 35 to 45% narrower than by G₀W₀ in our tests."], "caution": "Some of these results are doubtful; see the notes after them.", "values": {"gap_slope_with_pressure_meV_per_GPa": -95.1, "gap_slope_with_log_volume_eV": 1.07, "least_direct_gap_slope_with_log_volume_eV": 0.96, "hydrostatic_bulk_modulus_GPa": 11.2}, "structure": {"cell": {"a": 7.669, "b": 8.341, "c": 9.273, "alpha": 113.59, "beta": 92.4, "gamma": 110.22}, "sites": [["C", "2i", 0.0034, 0.4153, 0.1364], ["C", "2i", 0.0215, 0.7426, 0.9985], ["C", "2i", 0.1997, 0.8859, 0.1155], ["C", "2i", 0.1987, 0.1729, 0.6467], ["C", "2i", 0.2737, 0.2879, 0.455], ["C", "2i", 0.2759, 0.1071, 0.756], ["C", "2i", 0.3062, 0.3659, 0.1043], ["C", "2i", 0.3002, 0.9217, 0.6677], ["H", "2i", 0.1015, 0.5283, 0.8213], ["H", "2i", 0.1378, 0.1949, 0.3706], ["H", "2i", 0.1884, 0.8998, 0.2363], ["H", "2i", 0.1649, 0.8062, 0.5946], ["H", "2i", 0.2326, 0.0248, 0.117], ["H", "2i", 0.2699, 0.4235, 0.5355], ["H", "2i", 0.3156, 0.8423, 0.0792], ["H", "2i", 0.3577, 0.886, 0.755], ["H", "2i", 0.3882, 0.309, 0.3904], ["H", "2i", 0.3992, 0.938, 0.5886], ["H", "2i", 0.4126, 0.2211, 0.8292], ["O", "2i", 0.0554, 0.2035, 0.6494], ["O", "2i", 0.1507, 0.0739, 0.8631], ["O", "2i", 0.3166, 0.199, 0.549], ["N", "2i", 0.1507, 0.2382, 0.984], ["S", "2i", 0.2368, 0.5348, 0.2397], ["S", "2i", 0.4793, 0.6397, 0.8757]], "relaxed_in": "r²SCAN+rVV10", "starting_structure": "a measured one from the Crystallography Open Database"}, "ground_state": {"method": "r²SCAN+rVV10", "program": "dft", "energy_above_hull_meV_per_atom": 277, "band_gap_eV": 2.91, "magnetic_order": "none"}, "notes_on_the_results": {"notes": ["With 2% less and more volume (steps of 0.02 in ln V), and the shape and atoms relaxed, the pressure changes by +0.25 and −0.20 GPa, which is a bulk modulus of 11.2 GPa. Each 1% of volume changes a by 0.29%, b by 0.49% and c by 0.24%, and the angles too.", "The r²SCAN+rVV10 gap changes by −22 meV when squeezed and by +21 meV when stretched, so dE/d ln V is 1.07 eV and dE/dP is −95.1 meV per GPa.", "The least direct gap changes by −20 meV when squeezed and by +19 meV when stretched, so its dE/d ln V is 0.96 eV and its dE/dP is −85.5 meV per GPa.", "A slope of under 1 eV in the volume is within the method's error, so even its sign is unsure.", "The remaining notes are on the crystal's structure and ground state.", "Its volume ends 8% smaller than in the measured structure from which it began. The calculation leaves out thermal and zero-point expansion."]}, "run_times": {"this_property": ["r²SCAN+rVV10 relaxation in a fixed cell, 11 runs (50 atoms, 80 k-points): from 15 s (4 steps) to 1.9 min (10 steps) on 16 vCPUs, summing to 12 min.", "r²SCAN+rVV10 single point with band energies, 3 runs (50 atoms, 3×3×3 k-mesh, bands at 55 k-points): 18 to 27 s each on 16 vCPUs (Intel Xeon), summing to 67 s.", "Together these used 3.6 vCPU-hours."]}}